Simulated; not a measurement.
{"formula": "BaMg3Au", "space_group": "P2_1/m", "property": "Bader charges", "method": {"name": "r²SCAN, with Bader's analysis of the density", "program": "our DFT code", "known_error": "In our tests on over 100 crystals, our DFT code's and VASP's mean charges of an element differed by 0.01 e in the median, and by about 0.3 e at most, in perchlorates, where our DFT code's match a calculation with all the electrons."}, "notes": ["Sites are numbered by element in the order of the structure's list, and are given only where an element's atoms differ by 0.05 e or more.", "A Bader charge is not an oxidation state: in a salt it's usually smaller, and in an alloy it also counts how the atoms share the space.", "Our own script averages the atoms' charges, and gives any maximum of the density on a bond between two like atoms of a non-metal or metalloid to those atoms.", "Electrons between the atoms, as in an electride, count as an atom's unless the density has a maximum there.", "The values leave out spin–orbit coupling."], "values": {"mean_charges_e": {"Ba": 1.08, "Mg": 0.51, "Au": -2.6}, "charges_of_unlike_sites_e": {"Mg1": 0.12, "Mg2": 0.7}, "mean_basin_volumes_Å3": {"Ba": 29.2, "Mg": 20.7, "Au": 44.8}}, "structure": {"cell": {"a": 6.091, "b": 6.369, "c": 7.637, "beta": 113.14}, "sites": [["Ba", "2e", 0.2006, 0.25, 0.1416], ["Mg", "2e", 0.6722, 0.25, 0.6191], ["Mg", "4f", 0.2361, 0.0085, 0.697], ["Au", "2e", 0.6176, 0.25, 0.9652]], "relaxed_in": "r²SCAN", "starting_structure": "a calculated one from the Alexandria database"}, "ground_state": {"method": "r²SCAN", "program": "our DFT code", "energy_above_hull_meV_per_atom": 77, "magnetic_order": "none"}, "run_times": {"this_property": ["Our DFT code, r²SCAN single point with Bader charges (10 atoms, 336 k-points): 16 s on 16 vCPUs (AMD EPYC)."]}}